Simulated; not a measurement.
{"formula": "C9H6FNO2", "space_group": "P2_1/c", "property": "electric field gradients and quadrupole couplings", "method": {"name": "r²SCAN+rVV10", "program": "dft", "known_error": "In our tests on 74 crystals, 83 quadrupole couplings of various elements lay typically 10% from the measured ones, and within 25% four times in five, though small ones can be far off."}, "notes": ["The gradients are for atoms at rest. Vzz is the tensor's principal value of largest size. A coupling is the size of eQVzz/h, for the isotope's tabulated quadrupole moment Q (Stone, IAEA, INDC(NDS)-0833, 2021). A site's number counts its element's sites in the structure's order.", "Our tests had no ²H, and no ¹⁴N in a molecule. Where water or a CH₃, NH₃ or NH₄ group turns, a measured coupling is an average, and can be far smaller.", "The remaining notes are on the crystal's structure and ground state.", "In a crystal of molecules, the gap in r²SCAN+rVV10 was typically 35 to 45% narrower than by G₀W₀ in our tests."], "caution": "Some of these results are doubtful; see the notes after them.", "structure": {"cell": {"a": 4.297, "b": 10.705, "c": 15.802, "beta": 98.39}, "sites": [["C", "4e", 0.0051, 0.0291, 0.2079], ["C", "4e", 0.0743, 0.6223, 0.4355], ["C", "4e", 0.1389, 0.5335, 0.3759], ["C", "4e", 0.15, 0.2131, 0.0891], ["C", "4e", 0.2351, 0.1195, 0.2331], ["C", "4e", 0.3015, 0.2099, 0.173], ["C", "4e", 0.3867, 0.7521, 0.2046], ["C", "4e", 0.4366, 0.1483, 0.3115], ["C", "4e", 0.4654, 0.0826, 0.3912], ["H", "4e", 0.0656, 0.0398, 0.7485], ["H", "4e", 0.2053, 0.2168, 0.5442], ["H", "4e", 0.204, 0.6195, 0.4994], ["H", "4e", 0.2079, 0.6995, 0.662], ["H", "4e", 0.3363, 0.5831, -0.0086], ["H", "4e", 0.3713, 0.64, 0.8161], ["O", "4e", 0.3204, 0.5168, 0.9003], ["O", "4e", 0.3426, 0.6337, 0.0455], ["N", "4e", 0.4675, 0.7117, 0.7863], ["F", "4e", 0.3597, 0.0539, 0.9024]], "relaxed_in": "r²SCAN+rVV10", "starting_structure": "a measured one from the Crystallography Open Database"}, "values": {"sites": {"C1": {"Vzz_1e21_V_per_m2": 1.6, "asymmetry": 0.04}, "C2": {"Vzz_1e21_V_per_m2": 2.14, "asymmetry": 0.29}, "C3": {"Vzz_1e21_V_per_m2": -4.22, "asymmetry": 0.99}, "C4": {"Vzz_1e21_V_per_m2": 2.38, "asymmetry": 0.19}, "C5": {"Vzz_1e21_V_per_m2": 1.97, "asymmetry": 0.3}, "C6": {"Vzz_1e21_V_per_m2": -2.46, "asymmetry": 0.32}, "C7": {"Vzz_1e21_V_per_m2": -2.85, "asymmetry": 0.66}, "C8": {"Vzz_1e21_V_per_m2": 0.25, "asymmetry": 0.91}, "C9": {"Vzz_1e21_V_per_m2": 3.42, "asymmetry": 0.96}, "H1": {"Vzz_1e21_V_per_m2": 2.91, "asymmetry": 0.05, "isotope": "2H", "quadrupole_coupling_size_MHz": 0.201, "highest_NQR_line_MHz": 0.153}, "H2": {"Vzz_1e21_V_per_m2": 2.91, "asymmetry": 0.07, "isotope": "2H", "quadrupole_coupling_size_MHz": 0.201, "highest_NQR_line_MHz": 0.154}, "H3": {"Vzz_1e21_V_per_m2": 2.91, "asymmetry": 0.07, "isotope": "2H", "quadrupole_coupling_size_MHz": 0.201, "highest_NQR_line_MHz": 0.154}, "H4": {"Vzz_1e21_V_per_m2": 2.93, "asymmetry": 0.07, "isotope": "2H", "quadrupole_coupling_size_MHz": 0.202, "highest_NQR_line_MHz": 0.155}, "H5": {"Vzz_1e21_V_per_m2": 2.37, "asymmetry": 0.16, "isotope": "2H", "quadrupole_coupling_size_MHz": 0.163, "highest_NQR_line_MHz": 0.129}, "H6": {"Vzz_1e21_V_per_m2": 3.11, "asymmetry": 0.15, "isotope": "2H", "quadrupole_coupling_size_MHz": 0.215, "highest_NQR_line_MHz": 0.169}, "O1": {"Vzz_1e21_V_per_m2": -12.0, "asymmetry": 0.68, "isotope": "17O", "quadrupole_coupling_size_MHz": 7.41, "highest_NQR_line_MHz": 2.07}, "O2": {"Vzz_1e21_V_per_m2": 13.0, "asymmetry": 0.25, "isotope": "17O", "quadrupole_coupling_size_MHz": 8.03, "highest_NQR_line_MHz": 2.38}, "N": {"Vzz_1e21_V_per_m2": -4.92, "asymmetry": 0.36, "Vzz_axis": "at 90° to the line to its nearest atom, an H", "isotope": "14N", "quadrupole_coupling_size_MHz": 2.43, "highest_NQR_line_MHz": 2.04}, "F": {"Vzz_1e21_V_per_m2": 27.5, "asymmetry": 0.17}}}, "ground_state": {"method": "r²SCAN+rVV10", "program": "dft", "energy_above_hull_meV_per_atom": 229, "magnetic_order": "none"}, "notes_on_the_results": {"notes": ["By Löwdin's projections, N's p orbital along the axis of Vzz holds 1.51 electrons, and the two across it 1.25 each on average. These counts move charge from anions to cations, so they compare only between sites with like neighbours, and to about 0.03 electron. In our tests such counts followed large changes of a gradient, but not always those of about 10%.", "Where the asymmetry is near 1, Vzz's sign and axis say little.", "The remaining notes are on the crystal's structure and ground state.", "Its volume ends 8% smaller than in the measured structure from which it began. The calculation leaves out thermal and zero-point expansion."]}, "run_times": {"this_property": ["r²SCAN+rVV10 single point with electric field gradients (76 atoms, 56 k-points): 31 s on 16 vCPUs (Intel Xeon).", "r²SCAN+rVV10 single point (76 atoms, 56 k-points): 49 s on 16 vCPUs (Intel Xeon).", "Together these used 21 vCPU-minutes."]}}